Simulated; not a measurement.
{"formula": "TiRu3O8", "space_group": "Immm", "property": "core-level shift in X-ray photoemission", "of": {"line": "Ti 2p", "reference": "titanium, in space group 194"}, "method": {"name": "r²SCAN without spin–orbit coupling, with a core electron lifted to the Fermi level on one atom in a supercell of 48 atoms, and the valence electrons relaxed (ΔSCF). Our own script subtracts the reference crystal's result", "program": "VASP 6.6.1", "known_error": "Our only tests on magnets were ten lines of Fe, Co, Ni, NiO, Co₃Sn₂S₂, CuBi₂O₄ and VN (to which r²SCAN gives moments), of which divalent Cu's lay 1.5 eV below the measured one, and the others from 0.7 below to 0.4 above, while in ionic oxides without moments most lines were about 1 eV too high."}, "notes": ["A positive shift is a higher binding energy than the reference's. The initial-state part is from the level's depth in the ground state, and the screening part is positive where the hole is screened less well than in the reference. Satellites, vibrations and surfaces are left out.", "The level's depth is from the crystal's own cell, and the screening part from two runs of the supercell with the same settings, with the hole and without. There the hole's atom is a species of its own, and the others may have softer PAW files.", "The reference was calculated at its measured structure.", "The remaining notes are on the crystal's structure and ground state.", "Without a U, r²SCAN can turn an insulating oxide or halide with moments into a metal.", "r²SCAN can give a metal moments that are too large, or that the real one lacks, and can choose the wrong order."], "caution": "Some of these results are doubtful; see the notes after them.", "structure": {"cell": {"a": 5.901, "b": 6.562, "c": 6.548}, "sites": [["Ti", "2a", 0, 0, 0], ["Ru", "2b", 0, 0.5, 0.5], ["Ru", "4f", 0.2579, 0.5, 0], ["O", "4g", 0, 0.3082, 0], ["O", "4h", 0, 0.2101, 0.5], ["O", "8m", 0.2402, 0, 0.2002]], "relaxed_in": "r²SCAN", "starting_structure": "an ordered model of a disordered alloy, made by putting other elements into a structure from the Materials Project or the Crystallography Open Database and relaxing it with the learned potential PET-OMat"}, "values": {"binding_energy_from_the_fermi_level_eV": 455.5, "binding_energy_shift_eV": 1.7, "initial_state_part_eV": 1.31, "screening_part_eV": 0.39, "counted_from": "the Fermi level", "reference_counted_from": "the Fermi level"}, "ground_state": {"method": "r²SCAN", "program": "our DFT code", "energy_above_hull_meV_per_atom": 43, "magnetic_order": "antiferromagnetic", "kind_of_order_is_decided_in_this_method": false}, "notes_on_the_results": {"notes": ["The spins were started in the crystal's antiferromagnetic order. The reference, titanium, is calculated with no moments allowed, so any shift includes what the moments themselves do. The hole changes its atom's valence moment from 0.0 to 0.8 μB. A real line then has satellites, and this is the energy of its best screened part.", "A magnetic oxide or halide that has no gap here may be a false metal, whose orbitals can rearrange throughout the supercell once the hole lowers the symmetry, and so make the hole too cheap. A cell of 24 atoms gives the same cost within 0.2 eV, which shows no sign of such a rearrangement. It doesn't tell whether the real crystal has a gap.", "The remaining notes are on the crystal's structure and ground state.", "The magnetic order is undecided, since the lowest states are too close to rank with confidence.", "The ground state leaves out spin–orbit coupling, which is strong on Ru, and can change or remove the moments, and with them the order and any gap."]}, "run_times": {"this_property": ["VASP, r²SCAN ground state with its core levels, 2 runs: 37 s (2 atoms, 6,776 k-points) and 14 min (24 atoms, 360 k-points, spin-polarised) on 16 vCPUs (AMD EPYC).", "VASP, r²SCAN ΔSCF core-level binding energy from a ground state and a core-hole run, 3 runs: from 8.3 min (36 atoms, 4×4×4 k-mesh) to 30 min (48 atoms, 4×4×4 k-mesh, spin-polarised) on 16 vCPUs (AMD EPYC), summing to 49 min.", "Together these used 17 vCPU-hours.", "Its runs, timed or not, include those on its reference."]}}